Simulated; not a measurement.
{"material": "amorphous Si₅₃Y₃₀La₁₇ oxide", "nominal_atomic_percent": {"La": 6.15, "O": 63.83, "Si": 19.17, "Y": 10.85}, "how_its_cells_were_made": "The learned potential PET-MAD-S 1.6 cooled 6 melts of about 100 atoms (starting temperature 3700 to 4200 K) at 81 to 92 K/ps, with its pressure corrected to DFT's, to 45% of their starting temperature, and then to 300 K in a few ps. VASP, in r²SCAN+rVV10 without spin, then relaxed each glass's atoms and volume at 0 K. Springs kept the hot anions from pairing. So fast a quench leaves more disorder than a real glass has, and the composition may really crystallise or unmix.", "cells": 6, "density": {"method": "The volume that VASP's r²SCAN+rVV10 gave after the learned potential's quench.", "known_error": "It was 4% from the measured density (root mean square) in 45 oxide glasses and dense films.", "g_per_cm3": 4.06}, "thermal_conductivity": {"method": "Calculated by the harmonic theory of Allen and Feldman, in r²SCAN+rVV10 without spin, by our plane-wave PAW DFT code. That relaxed each cell's atoms again at its volume, to 0.003 eV/Å, and found its force constants by perturbation theory, at 500 eV and Γ. They were interpolated to 4×4×4 wavevectors, with the long-ranged forces of the Born charges. A mode's diffusivity sums its couplings to the others by the heat flux, and we gave that sum's delta function a Gaussian's standard deviation of 1.2 to 1.3 meV, which is four spacings of the lower half of the modes. The modes have Bose–Einstein statistics, and the structure is frozen at every temperature. Anharmonicity, the long free paths of sound waves, any electrons' heat and a film's interfaces are left out.", "known_error": "It usually reads low, and it failed its check on films. For about 55 bulk oxide glasses at room temperature, it gave a median 0.8 of the measured value, and 0.65 to 1.1 for eight in ten. About a quarter of those were measured as diffusivities, which we multiplied by our own heat capacities. For 19 oxide and nitride films the median was 0.8 too, but that range was 0.5 to 1.6, and it predicted the changes between one laboratory's films no better than assuming none. In–Zn and In–Ga–Zn oxides read 0.45 to 0.75, and no oxide of Hf or Zr could be checked. Other temperatures are nearly unchecked, and the cold values can be much lower still, as Si₃N₄'s was at 100 K.", "numerical_tests": "In tests on three to fourteen oxide cells each, other k-points, a higher cutoff or HSE06 moved the value at 300 K by under 2%. Twice the atoms moved Al₂O₃'s by 2%, and SiO₂'s by −1 ± 8%. VASP's force constants, with our own sum, agreed within 3% in two cells.", "cautions": ["Some of these results are doubtful; see the notes after them."], "at_300_k_w_per_m_k": 0.67, "its_standard_error_over_the_cells": 0.01, "by_cell_at_300_k_w_per_m_k": {"1": 0.653, "2": 0.676, "3": 0.655, "4": 0.69, "5": 0.714, "6": 0.635}, "thermal_diffusivity_at_300_k_mm2_per_s": 0.327, "by_temperature_w_per_m_k": {"100 K": 0.378, "150 K": 0.496, "200 K": 0.575, "250 K": 0.63, "300 K": 0.67, "400 K": 0.725, "500 K": 0.758, "600 K": 0.78}, "notes_on_the_results": {"cautions": ["In cell 3, some interpolated modes away from Γ are imaginary, and are left out."]}}, "minimum_thermal_conductivity": {"method": "Cahill and Pohl's formula, for comparison, with the speeds of sound from Voigt's averages of VASP's r²SCAN+rVV10 elastic constants. For those a learned potential proposed how the ions follow a strain.", "known_error": "For about 75 oxides and nitrides, the value at 300 K was a median 1.0 times the measured one, and 0.7 to 1.6 for eight in ten. Such cells' Young's moduli average about a fifth under the measured ones, so the speeds are probably a tenth low.", "longitudinal_and_transverse_speeds_km_per_s": [5.25, 2.76], "at_300_k_w_per_m_k": 0.93, "at_high_temperature_w_per_m_k": 1.0}, "thermodynamics": {"method": "Our harmonic sums over the same r²SCAN+rVV10 modes of our DFT code, at constant volume.", "known_error": "They weren't checked against measurements. They leave out anharmonicity, expansion, the glass transition and the configurational entropy.", "heat_capacity_j_per_g_k": {"100 K": 0.211, "150 K": 0.313, "200 K": 0.393, "250 K": 0.455, "300 K": 0.505, "400 K": 0.575, "500 K": 0.621, "600 K": 0.65}, "vibrational_entropy_at_300_k_j_per_k_and_mole_of_atoms": 18.1, "zero_point_energy_mev_per_atom": 83.5}, "vibrations": {"method": "Our sums over the same harmonic r²SCAN+rVV10 modes and Allen–Feldman diffusivities of our DFT code, with the cells pooled. A participation ratio is 1 where all atoms share a mode's energy equally.", "known_error": "They weren't checked against measurements. In four cells of various glasses, VASP's wavenumbers agreed within about 5 cm⁻¹ (root mean square). So small a cell describes the lowest band poorly, and overstates a localised mode's participation ratio.", "columns": ["per cent of the modes", "their mean diffusivity in mm²/s", "per cent of the conductivity at 300 K", "their mean participation ratio at Γ", "per cent of the infrared intensity at Γ, by the Born charges of every cell"], "by_wavenumber_per_cm": {"0 to 100": [8.3, 0.642, 23.7, 0.21, 1.0], "100 to 200": [17.0, 0.436, 31.7, 0.36, 5.4], "200 to 300": [16.1, 0.287, 18.4, 0.41, 10.7], "300 to 400": [12.0, 0.218, 9.3, 0.35, 7.7], "400 to 500": [11.6, 0.235, 8.4, 0.37, 12.5], "500 to 600": [9.1, 0.216, 5.2, 0.32, 6.0], "600 to 700": [2.6, 0.044, 0.2, 0.14, 1.5], "700 to 800": [3.3, 0.052, 0.3, 0.11, 4.1], "800 to 900": [4.9, 0.07, 0.4, 0.11, 12.0], "900 to 1000": [8.9, 0.157, 1.4, 0.17, 24.7], "1000 to 1100": [5.4, 0.246, 1.0, 0.16, 12.0], "1100 to 1200": [0.9, 0.128, 0.1, 0.04, 2.1], "1200 to 1300": [0.1, 0.035, 0.0, 0.02, 0.3]}}, "dielectric_response": {"method": "Perturbation theory in r²SCAN+rVV10 by our DFT code, on a shifted 2×2×2 mesh, with the ions' part from the harmonic modes at Γ. One soft mode can dominate that part in a cell, so these are medians over every cell.", "known_error": "These weren't themselves checked against measurements. In 356 oxide cells both constants were a median 2% above those of a method in VASP, whose static constant erred by about 25% against measured oxides. That one was 1.6 to 1.8 times too high for five of nine films with much La or Zr, and only 0.4 to 0.6 of the four highest measured constants, those of Nb₂O₅, SrTa₂O₆, LaLuO₃ and a bismuth borate.", "electronic_dielectric_constant": 3.06, "static_dielectric_constant": 11.6, "mean_born_charges_e": {"La": 3.97, "O": -1.96, "Si": 3.16, "Y": 3.69}}, "run_times": ["r²SCAN+rVV10 relaxation, perturbation theory with a field and Allen–Feldman sums in our DFT code, 6 runs (97 to 102 atoms): 468 to 577 s each on 16 vCPUs (AMD EPYC)."]}